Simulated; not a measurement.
{"formula": "NiPSe3", "space_group": "C2/m", "property": "altermagnetism and spin splitting", "method": {"name": "r²SCAN+rVV10", "program": "dft", "known_error": "Its classing of a given order agreed with a second analysis for all 137 antiferromagnets in our tests, so it is as sure as the calculated order and structure."}, "notes": ["The remaining notes are on the crystal's structure and ground state.", "Without a U, the gap in r²SCAN+rVV10 of a compound with moments on an open d shell can be several times too narrow.", "r²SCAN+rVV10 can choose the wrong magnetic order, or give one to a crystal that really has none."], "values": {"is_altermagnet": false, "largest_spin_moment_within_a_sphere_μB": 1.32}, "structure": {"cell": {"a": 6.132, "b": 10.626, "c": 6.886, "beta": 106.75}, "sites": [["Ni", "4g", 0, 0.167, 0], ["P", "4i", 0.4456, 0, 0.8339], ["Se", "4i", 0.2284, 0, 0.2413], ["Se", "8j", 0.2465, 0.175, 0.7594]], "relaxed_in": "r²SCAN+rVV10", "starting_structure": "a calculated one from the Materials Project"}, "ground_state": {"method": "r²SCAN+rVV10", "program": "dft", "energy_above_hull_meV_per_atom": 0, "magnetic_order": "antiferromagnetic"}, "notes_on_the_results": {"notes": ["In the calculated order, spins are opposed in 1/3 of the Ni–Ni pairs at 3.54 Å. The real crystal's pattern can be another.", "It isn't an altermagnet, since a translation takes one spin's atoms to the other's, which makes the two spins' bands the same at every k-point. None of the orders that were searched is one."]}}